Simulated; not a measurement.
{"formula": "InSiSe3", "space_group": "P-31m", "property": "relaxed structure and formation energy", "method": {"name": "r²SCAN+rVV10", "program": "dft", "known_error": "On layered crystals in our tests, it missed measured formation enthalpies by 0.08 eV per atom and volumes by 1.9% on average. Its competing phases and elements may have used any of our builds. Put on one zero, their energies agreed within 0.13 meV per atom in nine of ten, but about one magnetic run in fifty ended in another state."}, "notes": ["A learned potential took the relaxation's first steps, and DFT finished it. No distortion of lower symmetry was looked for, except any that an order of spins or orbitals brings, so the crystal may be unstable against one.", "The hull is built from a list of measured and predicted phases of these elements, in the same method. Most of those were relaxed by a learned potential and then loosely by DFT, which in a few left the potential's cell as it was.", "The formation energy is relative to fcc In, diamond Si and trigonal Se.", "Our list of phases has no other structure of this formula, so none was compared.", "The gap in r²SCAN+rVV10 is typically 20 to 30% too narrow, by our tests."], "structure": {"cell": {"a": 6.519, "c": 6.788}, "sites": [["In", "2c", "1/3", "2/3", 0], ["Si", "2e", 0, 0, 0.1677], ["Se", "6k", 0.3362, 0, 0.2608]], "relaxed_in": "r²SCAN+rVV10", "before_relaxation": {"source": "a calculated one, made by putting other elements into a structure from the Materials Project or the Crystallography Open Database and relaxing it with the learned potential PET-OMat", "space_group": "P-31m", "cell": {"a": 6.608, "c": 7.545}, "sites": [["In", "2c", "1/3", "2/3", 0], ["Si", "2e", 0, 0, 0.1519], ["Se", "6k", 0.3346, 0, 0.2373]]}}, "values": {"formation_energy_eV_per_atom": -0.616, "energy_above_hull_meV_per_atom": 0, "cohesive_energy_eV_per_atom": 3.73, "band_gap_eV": 1.26, "gap_is_direct": false, "least_direct_gap_eV": 1.72, "density_g_per_cm3": 5.05, "volume_Å3_per_atom": 24.98, "magnetic_order": "none", "dimensions_of_bonding": 2, "is_polar": false, "nearest_neighbours_Å": {"Si–Se": 2.28, "Si–Si": 2.28, "In–Se": 2.8}, "neighbours": {"In": "6 Se at 2.80 Å [InSe₆ octahedron, angles 84 to 96°]", "Si": "1 Si at 2.28 Å and 3 Se at 2.28 Å [SiSe₃, with angles of 113°]", "Se": "1 Si at 2.28 Å and 2 In at 2.80 Å"}, "shortest_distances_of_other_pairs_Å": {"In–In": 3.76, "In–Si": 3.93}, "lowest_mixture_of_other_formulas": [{"formula": "SiSe2", "space_group": "P2_1/c", "share_of_atoms": 0.6, "formation_energy_eV_per_atom": -0.504, "structure_is_by_analogy": true}, {"formula": "InSe", "space_group": "R3m", "share_of_atoms": 0.4, "formation_energy_eV_per_atom": -0.654, "structure_is_from": "the Materials Project"}], "energy_above_that_mixture_meV_per_atom": -52}, "notes_on_the_results": {"notes": ["Through its 6 Se, In shares edges with 3 In, and corners with 6 Si. Through its 3 Se, Si shares corners with 6 In.", "The strongest bonds, judged by their lengths, form layers, and the shortest contact between those is Se–Se at 3.89 Å.", "The SiSe₂ in the mixture lies 15 meV per atom below a measured form, which is in space group Ibam (COD 2107125).", "No moments survive from a start with parallel spins.", "The band gap is indirect, from a point near k = (0.38, 0.22, 0.15) to Γ. The least direct gap lies at Γ. Here k is in the reciprocal axes of the conventional cell."]}, "run_times": {"relaxation_and_ground_state": ["r²SCAN+rVV10 single point (10 atoms, 4×4×4 k-mesh, spin-polarised): 8 s on 4 vCPUs (Intel Xeon 6975P-C).", "r²SCAN+rVV10 relaxation, 2 runs (10 atoms): 16 s (192 k-points, 2 steps) and 20 s (4×4×4 k-mesh, 7 steps) on 4 vCPUs (Intel Xeon).", "r²SCAN+rVV10 single point with band energies (10 atoms, 4×4×4 k-mesh, bands at 55 k-points): 8 s on 4 vCPUs (AMD EPYC 9R45).", "r²SCAN+rVV10 single point with band energies, 2 runs (10 atoms, 4×4×4 k-mesh): 3 s (bands at 21 k-points) and 3 s (bands at 15 k-points) on one H100 GPU.", "Together these used 3.5 vCPU-minutes and 6 s of an H100."]}}